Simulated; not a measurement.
{"formula": "NiMo3S4", "space_group": "P-1", "property": "orbital make-up of the electronic states", "method": {"name": "r²SCAN, with Löwdin's projections of the states", "program": "our DFT code", "known_error": "In our tests on 61 crystals, our DFT code and VASP agreed within 0.05 eV on a centre and 1 point on a share nine times in ten, but another choice of orbitals often changes a share by 10 to 60% of itself, and typically moves a centre by 0.1 eV, or by 0.3 for an early metal's d and 0.7 for a metal's p."}, "notes": ["Our DFT code projects the states on free atoms' orbitals, made orthogonal by Löwdin's method, and our own script averages over energy, so counts and shares are approximate.", "A shell's centre is the mean energy of the middle 80% of its filled states, over all its element's atoms, and its marks are the means around their 10% and 90% points. Its count includes its share of the bonds, so a formally empty shell has one too.", "Energies are from the Fermi level, and states are counted down to −12 eV, or −17 for Mo 4d and S 3p. A shell may have gaps between its marks, so its centre is a mean and needn't be a level. Weight in a distant band can pull a mark far out, and the centre too.", "Densities of states are of both spins, and are converged to about 5%, except beside narrow peaks and in dips. Those at the Fermi level are averaged over about 0.1 eV, so beside a steep edge they take in its tail.", "The rest of the states lies in shells that aren't named, such as most elements' outer s, or in no orbital, as between the atoms. Most metals' empty p shells aren't projected on, so their neighbours' counts and shares take in part of that weight.", "The remaining notes are on the crystal's structure and ground state.", "Without a U, r²SCAN can turn an insulating sulfide or selenide with moments into a metal, as r²SCAN did GaV₄S₈ in our tests, though most such metals had no gap in HSE06 either.", "r²SCAN can give a metal moments that are too large, or that the real one lacks, and can choose the wrong order."], "structure": {"cell": {"a": 6.422, "b": 6.539, "c": 6.501, "alpha": 97.26, "beta": 97.45, "gamma": 92.62}, "sites": [["Ni", "2i", 0.1554, 0.4083, 0.4415], ["Mo", "2i", 0.2239, 0.0441, 0.908], ["Mo", "2i", 0.4076, 0.7203, 0.0354], ["Mo", "2i", 0.4592, 0.0982, 0.2836], ["S", "2i", 0.1413, 0.8812, 0.2168], ["S", "2i", 0.197, 0.6904, 0.6906], ["S", "2i", 0.2709, 0.3756, 0.1252], ["S", "2i", 0.3615, 0.2193, 0.6379]], "relaxed_in": "r²SCAN", "starting_structure": "a calculated one from the Alexandria database"}, "values": {"filled_shells": {"Ni 3d": {"electrons_per_atom": 8.7, "centre_eV": -1.95, "lower_mark_eV": -4.4, "upper_mark_eV": -0.7}, "Mo 4d": {"electrons_per_atom": 5.2, "centre_eV": -2.83, "lower_mark_eV": -7.3, "upper_mark_eV": -0.6}, "S 3p": {"electrons_per_atom": 4.5, "centre_eV": -4.43, "lower_mark_eV": -6.4, "upper_mark_eV": -1.6}}, "states_at_the_fermi_level_per_eV_per_atom": 0.35, "mean_states_per_eV_per_atom_in_ranges_from_the_fermi_level": {"−1.5 to 0 eV": 0.84, "−0.3 to 0 eV": 0.59, "0 to 0.3 eV": 0.34, "0 to 1.5 eV": 0.19}, "shares_at_the_fermi_level_percent": {"Mo 4d": 48, "Ni 3d": 24, "S 3p": 23, "the rest": 5}, "states_at_the_fermi_level_per_eV_per_atom_of_its_element": {"Ni 3d": 0.67, "Mo 4d": 0.45, "S 3p": 0.16}}, "ground_state": {"method": "r²SCAN", "program": "our DFT code", "energy_above_hull_meV_per_atom": 45, "magnetic_order": "antiferromagnetic"}, "notes_on_the_results": {"notes": ["Within 1.5 eV of the Fermi level the density of states, per eV and atom and averaged over about 0.1 eV, is highest (1.10) at −1.15 eV. Unaveraged, it is under 0.002, as in a gap or a very light band, from about +0.77 to +1.27 eV."]}, "run_times": {"this_property": ["Our DFT code, r²SCAN single point with density of states (32 atoms, 120 k-points, 560-point k-mesh for the density of states, spin-polarised): 5.9 min on 16 vCPUs (Intel Xeon)."]}}